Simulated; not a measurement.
{"what": "the C 1s, N 1s and Ti 2p XPS lines at a defect", "defect": "interstitial C", "place": "in the electrode's outer plane at interface 1", "stack": "amorphous HfO₂ between TiN(001) electrodes with 5.2 more O per nm²", "series": ["XPS lines: Interstitials at interface 1, in a stack of amorphous HfO₂ between TiN(001) electrodes with 5.2 more O per nm², by the element"], "model": "The clean cell has 301 atoms and an area of 116 Å², with sides of 10.8 and 10.8 Å. It repeats the electrode and the oxide with no vacuum, so it's a shorted capacitor with two interfaces, whose outer planes of metal are 20.0 Å apart. The electrode is 5 atomic planes of rock-salt TiN(001). It has r²SCAN's lattice. The oxide has 6 O atoms beyond its formula for each interface. So thin a glass lies partly in layers along the electrodes. In r²SCAN this glass's bands lie about 0.3 eV higher in its middle than near its faces, which a charged defect feels. The learned potential PET-MAD melted the oxide and cooled it over 19 ps to its bulk's density, with springs that kept the electrode whole and the layers from mixing. r²SCAN took the lowest of 3 such stacks, tried 14 local disturbances on it (none of the last round lowered it by over 0.06 eV), and relaxed its atoms and period. It is one model, and a real interface has many structures. A barrier comes from a straight line through the oxide's inner potentials, extended towards the metal, though in a glass they can bend. ", "method": "XPS binding energies by ΔSCF in VASP 6.6.1, with plane waves to 420 eV and PAW potentials, in the meta-GGA r²SCAN, the meta-GGA LAK and the GGA PBEsol, each self-consistent. A binding energy is the total energy with one core electron taken from one atom, less the ground state's, with the atoms held. The valence electrons relax about the hole. The hole is spherical and has no spin, and the other core electrons are frozen, so there are no multiplets, spin–orbit splittings, satellites or widths. The structures were relaxed beforehand in our DFT code's r²SCAN. The runs have the one k-point (¼, ¼, 0), 0.2 eV of Gaussian smearing and no spin. The electron goes to the Fermi level, so the cell stays neutral. The hole's periodic images are removed by this study's own model of a Gaussian charge between grounded plates, with the oxide's calculated optical permittivity. The metal's electrons screen the hole, partly on its own atom, whose gain is counted in the bands within about 1 eV of the Fermi level. Holes are made only in the metal and within about 5.5 Å of it, since in so small a cell a further one and its images can pull the oxide's conduction band down to the Fermi level. The defect has the lowest form that a search found near its site, from starts that were built by rule or proposed by learned potentials. It's named as it was built, and its bonds show what it became. Only a few of the added and near atoms have a hole. Most near ones were picked for a bond to an added atom or for the largest change of their potential in our DFT code, so they aren't typical. The Fermi level sets its charge. Its own images are removed by that model too, with the static permittivity and a charge that is fitted to the far atoms' levels. The PAW files are C, Hf_sv_GW, N, O and Ti_sv. Where mixing didn't settle, a run went on by direct minimisation, and any error from FEXCP is that first try's.", "known_errors": "Against measurements, this study's HSE06 values (r²SCAN's at metals) were off on average by 0.32 eV (28.4%) in 55 shifts of atoms at interfaces or defects (with the right sign in 50 of the 51 of 0.3 eV or more), 0.33 eV (12.1%) in 16 shifts between layers (with the right sign in 16 of the 16 of 0.3 eV or more) and 0.42 eV (42% of a typical shift of 1 eV) in 38 lines counted from another element's or from a metal's Fermi level. Our marks are 25% with nine right signs in ten for each of the first two groups, and 0.5 eV for the third. By those, the first misses. Without GeO₂'s values, whose miss led us to change Ge's PAW file, the first group was 0.29 eV (26.6%) off, and the first misses. 49 more measured values have no calculated one. A measured peak's assignment to a bonding is itself often inferred, and some were measured on another shell, as Ga's and Ge's 3d. As a test of the frozen core, HSE06's shifts between gas molecules were set against all-electron ΔSCF in PySCF: C 1s was, on average over 6 shifts, 0.09 eV (2%) off, mostly too large; N 1s was, on average over 5 shifts, 0.07 eV (2%) off; Ti 2p was, in one shift, 0.29 eV (7%) too large. The oxide's binding energies include this model's interface dipole, and are probably too high: against 18 measurements, such stacks' barriers for electrons in our DFT code's HSE06 were 0.8 eV off on average (25%) with oxidised interfaces and 1.3 eV (42%) with stoichiometric ones, mostly too low. In r²SCAN, in two stacks on Ru, a 4 × 4 mesh of k-points lowered the metal's line by 0.12 to 0.13 eV, which can be most of a metal atom's shift, and six of the oxide's by up to 0.06 eV (6% of a shift of 1 eV). In four stacks, twice the area moved eight of the oxide's lines by −0.07 to +0.12 eV. It raised most those whose hole draws part of an electron into the oxide, as happens where the barrier is low. ", "notes": ["With the defect, N120 lies 1.5 Å from its own site in the clean stack; 14 bonds beyond the defect's own atoms have formed or broken, so the changes include a rearrangement of the stack.", "In r²SCAN this glass's bands lie about 0.3 eV higher in its middle than near its faces, which a charged defect feels. "], "conventions": "A shift is positive where the binding energy is higher, and counts from a layer's mean line in the clean stack: N 1s and Ti 2p from that of the electrode. A mean line is that of the layer's regular inner atoms, with their mean initial state and the mean screening of up to three of them. In the oxide they are those 3 to 5.5 Å from the metal, which screens them more than it would a thick film, and so unevenly that this zero is uncertain by a few tenths of an eV. A shift's initial-state part is that of the core's Kohn–Sham level in the ground state, and its final-state part is the rest, which comes from how the hole is screened. Each binding energy is calculated as a difference from the same line in a gas, and put on an absolute scale by the measured C 1s at 290.91 eV in CH₄ (as given in Huang, J. Chem. Theory Comput., 20, 7990, 2024), N 1s at 405.56 eV in NH₃ (as given in Huang, J. Chem. Theory Comput., 20, 7990, 2024) and Ti 2p₃/₂ at 465.4 eV in TiCl₄ (as given in Kahk, Faraday Discuss., 236, 364, 2022). A shift uses no measured value. Bader charges are our DFT code's, in r²SCAN, without the hole. Atoms keep their numbers in the clean stack. A depth counts from the plane that divides two layers, which an interface's own atoms can lie on either side of. Added atoms follow the last. A change is an atom's binding energy with the defect, less its own in the clean stack. Places in Å count from the defect's centre, with z across the layers.", "mean_lines_of_the_clean_stack": [{"line": "Ti 2p", "layer": "electrode", "inner_atoms": 13, "of_which_a_hole_counts_in_the_mean": 1, "shift_eV": "the zero", "Ti 2p₃/₂ binding energy from the Fermi level, eV": {"r²SCAN": 455.06, "LAK": 454.93, "PBEsol": 455.51}, "standard_deviation_of_their_initial_state_shifts_in_PBEsol_eV": 0.03}, {"line": "N 1s", "layer": "electrode", "inner_atoms": 13, "of_which_a_hole_counts_in_the_mean": 1, "shift_eV": "the zero", "N 1s binding energy from the Fermi level, eV": {"r²SCAN": 397.29, "LAK": 397.24, "PBEsol": 397.5}, "standard_deviation_of_their_initial_state_shifts_in_PBEsol_eV": 0.02}], "the_same_atoms_in_the_clean_stack": [{"atom": "N120", "place": "in the electrode's outer plane at interface 1", "bonds_angstrom": {"Ti110": 2.077, "Ti100": 2.098, "Ti124": 2.113, "Ti128": 2.189, "Ti123": 2.198}, "bader_charge": -1.69, "N 1s shift, eV": {"r²SCAN": -0.82, "LAK": -0.85, "PBEsol": -0.79}, "parts_of_PBEsol's_shift_eV": {"initial_state": -0.65, "final_state": -0.14}, "N 1s binding energy from the Fermi level, eV": {"r²SCAN": 396.46, "LAK": 396.39, "PBEsol": 396.71}}, {"atom": "Ti100", "place": "2.2 Å into the electrode from the electrode's outer plane at interface 1", "bonds_angstrom": {"N90": 2.082, "N120": 2.098, "N98": 2.1, "N68": 2.117, "N80": 2.142, "N89": 2.15}, "bader_charge": 1.88, "Ti 2p shift, eV": {"r²SCAN": 0.16, "LAK": 0.18, "PBEsol": 0.11}, "parts_of_PBEsol's_shift_eV": {"initial_state": 0.11, "final_state": 0.0}, "Ti 2p₃/₂ binding energy from the Fermi level, eV": {"r²SCAN": 455.22, "LAK": 455.11, "PBEsol": 455.62}}], "with_the_defect": [{"place": "in the electrode's outer plane at interface 1", "new_bonds_angstrom": {"Ti100–C302": 1.99, "Ti110–C302": 2.34, "N120–Hf201": 2.28, "N120–C302": 1.32, "Ti123–C302": 2.29, "Ti124–O188": 2.05, "Ti124–O216": 1.82, "Hf176–O223": 2.41, "Hf176–O292": 2.11}, "broken_bonds_angstrom": {"N90–Ti124": 4.36, "Ti100–N120": 3.23, "Ti110–N120": 2.96, "N112–Ti124": 4.2, "N113–Ti124": 3.29, "N120–Ti123": 3.06, "Hf134–O219": 2.84, "Hf176–O216": 3.41, "Hf211–O253": 2.89}, "atoms_with_a_hole": [{"atom": "C302", "which": "added", "place": "in the electrode's outer plane at interface 1", "bonds_angstrom": {"N120": 1.319, "Ti100": 1.988, "Ti123": 2.287, "Ti110": 2.34}, "bader_charge": -0.45, "C 1s binding energy from the Fermi level, eV": {"r²SCAN": 283.21, "LAK": 283.15, "PBEsol": 283.49}}, {"atom": "N120", "which": "bonded to the added C", "place": "1.2 Å outside the electrode's outer plane at interface 1", "bonds_angstrom": {"C302": 1.319, "Ti128": 2.048, "Ti124": 2.099, "Hf201": 2.277}, "bader_charge": -1.47, "N 1s shift, eV": {"r²SCAN": -0.32, "LAK": -0.36, "PBEsol": -0.3}, "parts_of_PBEsol's_shift_eV": {"initial_state": -0.45, "final_state": 0.15}, "N 1s binding energy from the Fermi level, eV": {"r²SCAN": 396.97, "LAK": 396.88, "PBEsol": 397.19}, "change_eV": {"r²SCAN": 0.51, "LAK": 0.49, "PBEsol": 0.48}, "parts_of_PBEsol's_change_eV": {"initial_state": 0.2, "final_state": 0.28}}, {"atom": "Ti100", "which": "bonded to the added C", "place": "2.0 Å into the electrode from the electrode's outer plane at interface 1", "bonds_angstrom": {"C302": 1.988, "N90": 2.088, "N98": 2.126, "N89": 2.142, "N80": 2.178, "N68": 2.316}, "bader_charge": 1.83, "Ti 2p shift, eV": {"r²SCAN": 0.0, "LAK": 0.04, "PBEsol": -0.08}, "parts_of_PBEsol's_shift_eV": {"initial_state": -0.27, "final_state": 0.19}, "Ti 2p₃/₂ binding energy from the Fermi level, eV": {"r²SCAN": 455.05, "LAK": 454.97, "PBEsol": 455.43}, "change_eV": {"r²SCAN": -0.17, "LAK": -0.15, "PBEsol": -0.19}, "parts_of_PBEsol's_change_eV": {"initial_state": -0.37, "final_state": 0.18}}], "near_atoms_angstrom": {"C302": [0.0, 0.0, 0.0], "N120": [-0.58, 0.16, 1.17], "Ti100": [0.05, -0.06, -1.99], "Ti128": [-2.1, -0.65, 0.07], "Ti123": [2.24, 0.46, 0.03], "Ti110": [0.54, -2.27, -0.07], "O230": [0.63, -2.19, 1.88], "N121": [-2.56, 1.54, -0.05], "N98": [-2.01, -0.53, -2.16], "N90": [-0.33, 1.98, -2.24], "O291": [2.34, 0.33, 1.88], "N89": [2.16, 0.32, -2.14], "N108": [-1.59, -2.61, -0.21], "N80": [0.51, -2.18, -2.16], "Ti124": [-1.69, 1.79, 1.9], "N112": [1.93, 2.46, -0.12], "N105": [2.6, -1.76, -0.1]}, "PBEsol's initial-state changes of the near atoms' lines, with no hole, eV": {"N120 1s": 0.2, "Ti100 2p": -0.37, "Ti128 2p": -0.54, "Ti123 2p": -0.11, "Ti110 2p": -0.23, "O230 1s": 0.07, "N121 1s": -0.15, "N98 1s": 0.01, "N90 1s": -0.36, "O291 1s": 0.03, "N89 1s": -0.07, "N108 1s": -0.06, "N80 1s": 0.01, "Ti124 2p": 0.28, "N112 1s": -0.35, "N105 1s": -0.03}}], "agreement_of_the_functionals_on_the_changes": {"margin": 0.1, "all methods": {"on_each_atom's_sign": {"agree": 2, "disagree": 0}, "on_each_pair's_order": {"agree": 1, "disagree": 0}}, "LAK against r²SCAN": {"on_each_atom's_sign": {"agree": 2, "disagree": 0}, "on_each_pair's_order": {"agree": 1, "disagree": 0}, "mean_difference": 0.0, "mean_absolute_difference_as_percent_of_the_mean_size": 5.9, "mean_absolute_difference_in_changes_between_atoms_as_percent_of_their_mean_size": 5.9}, "PBEsol against r²SCAN": {"on_each_atom's_sign": {"agree": 2, "disagree": 0}, "on_each_pair's_order": {"agree": 1, "disagree": 0}, "mean_difference": -0.025, "mean_absolute_difference_as_percent_of_the_mean_size": 7.4, "mean_absolute_difference_in_changes_between_atoms_as_percent_of_their_mean_size": 1.5}}, "median minutes for one hole on 32 CPUs, with each functional starting from the last one's orbitals": {"PBEsol": 12.4, "r²SCAN": 11.3, "LAK": 11.1}, "run_times": ["single points of the ground state in VASP, in PBEsol, then r²SCAN, then LAK, 2 runs (301 to 302 atoms): 2,074 to 3,814 s each on 32 vCPUs (AMD EPYC).", "single points with a core hole in VASP, in PBEsol, then r²SCAN, then LAK, 7 runs (301 to 302 atoms): 1,202 to 3,209 s each on 32 vCPUs (AMD EPYC, Intel Xeon)."]}